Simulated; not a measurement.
{"formula": "ZnSe", "space_group": "P6_3mc", "property": "surface energy and band edges", "of": {"face": "(2 1 -3 0)", "termination": "ZnSe, with ZnSe at 0.44 Å beneath it as cut"}, "method": {"name": "r²SCAN on a slab, with HSE06 for the band edges that are marked so", "program": "dft", "known_error": "In our tests on ten faces, ionisation energies were on average 0.4 eV off in HSE06 and 0.8 in r²SCAN, and up to 1.1 and 1.7 too low (MgO), and seven faces' affinities 0.3 and 0.4 eV off on average, and up to 0.9 and 1.2; the surface energy is untested."}, "notes": ["The band edges are the crystal's own, and leave out the face's states in the gap.", "The cut breaks 9.6 Zn–Se (2.45 Å) bonds per nm², for the two new faces together.", "The slab is bare and stoichiometric. A learned potential (PET-OMat) chose its cut and starting positions, from which r²SCAN relaxed it, with its middle held. A reconstruction may have been missed.", "The remaining notes are on the crystal's structure and ground state.", "A crystal with this formula and space group has been made, but this one began from another, predicted structure, and needn't have the same arrangement of atoms.", "The gap in r²SCAN is typically 20 to 30% too narrow, by our tests."], "caution": "Some of these results are doubtful; see the notes after them.", "values": {"surface_energy_J_per_m2": 0.52, "ionisation_energy_eV": 6.03, "electron_affinity_eV": 4.15, "ionisation_energy_hse06_eV": 6.39, "electron_affinity_hse06_eV": 3.95, "gap_at_face_eV": 1.05, "filled_surface_states_above_valence_top_eV": 0.83, "tensile_surface_stress_averaged_over_directions_N_per_m": 0.1, "outer_atoms_move_out_from_slab_middle_A": {"Zn": {"least": -0.84, "greatest": -0.42}, "Se": 0.2}}, "measured": ["Measured on ZnSe (F-43m): electron affinity 4.09 eV (300 K).", "Measured on ZnSe (F-43m): electron affinity 4.09 eV (approximate value).", "Measured on ZnSe (cubic, F-43m): electron affinity 4.09 eV.", "Measured on ZnSe (F-43m): ionisation energy 6.82 eV (vacuum-cleaved surface).", "Measured on ZnSe (F-43m): surface energy 0.6 J/m² ((110) face, fracture energy, fracture experiments)."], "structure": {"cell": {"a": 4.005, "c": 19.65}, "sites": [["Zn", "2a", 0, 0, 0], ["Zn", "2b", "1/3", "2/3", 0.1669], ["Zn", "2b", "1/3", "2/3", 0.8333], ["Se", "2a", 0, 0, 0.1251], ["Se", "2b", "1/3", "2/3", 0.2917], ["Se", "2b", "1/3", "2/3", 0.9581]], "relaxed_in": "r²SCAN", "starting_structure": "a calculated one from the Alexandria database", "slab": {"atoms": 144, "thickness_A": 15.7, "surface_cell": {"a": 10.6, "b": 19.65, "gamma": 90.0}}}, "ground_state": {"method": "r²SCAN", "program": "dft", "energy_above_hull_meV_per_atom": 0, "magnetic_order": "none"}, "notes_on_the_results": {"notes": ["Relaxing moves Zn atoms by up to 1.2 Å, so the values are of a face that has rearranged, and may no longer end as it was cut.", "Another cut of this face gives 0.47 J/m²."]}, "run_times": {"this_property": ["The learned potential PET-OMat, first guess at the structure, which DFT may not use (12 atoms): 9 s on 4 vCPUs (Intel Xeon).", "The learned potential PET-OMat, screening and relaxations of candidate slabs, 3 runs (at most 128 atoms): from 49 s (1 face) to 3.9 min (13 faces) on 16 vCPUs (Intel Xeon), summing to 6.3 min.", "r²SCAN relaxation in a fixed cell, 11 runs (cell with vacuum): from 23 s (36 atoms, 4 k-points, 7 steps) to 3.6 min (144 atoms, 2 k-points, 5 steps) on 16 vCPUs, summing to 13 min.", "r²SCAN single point, 13 runs: from 19 s (36 atoms, 10 k-points, cell with vacuum) to 4.2 min (144 atoms, 4 k-points, cell with vacuum) on 16 vCPUs, summing to 19 min.", "r²SCAN single point, 7 runs: from 23 s (12 atoms, 72 k-points) to 2.2 min (36 atoms, 10 k-points, cell with vacuum) on 4 vCPUs (Intel Xeon), summing to 8.0 min.", "r²SCAN single point with band energies, 5 runs (cell with vacuum): from 89 s (60 atoms, 14 k-points, bands at 15 k-points) to 13 min (144 atoms, 4 k-points, bands at 9 k-points) on 16 vCPUs, summing to 29 min.", "r²SCAN single point with band energies, 2 runs (12 atoms, bands at 1 k-point): 13 s (50 k-points) and 16 s (72 k-points) on 4 vCPUs (Intel Xeon).", "HSE06 single point (12 atoms, 72 k-points): 30 s on 16 vCPUs (AMD EPYC).", "HSE06 single point, 5 runs (cell with vacuum): from 99 s (36 atoms, 4 k-points) to 8.2 min (36 atoms, 10 k-points) on 16 vCPUs, summing to 21 min.", "Together these used 24 vCPU-hours.", "These runs were for 5 cuts of its faces together."]}}